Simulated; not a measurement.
{"formula": "BaMn2P2", "space_group": "I4/mmm", "property": "a first look at the mean thermal expansion and, from orthorhombic up, each axis's", "method": {"name": "quasi-harmonic phonons in a learned potential, starting from the crystal as relaxed in r²SCAN", "program": "the learned potential PET-OMat", "settings": {"potential": "PET-OMat"}, "run_in": "PET-OMat", "by_quantity": ["Grüneisen parameter: PET-OMat, quasi-harmonic to first order, on a structure that the potential relaxed and DFT didn't, at 300 K", "heat capacity: PET-OMat, quasi-harmonic to first order, at constant pressure, on a structure that the potential relaxed and DFT didn't, at 300 K", "linear thermal expansion: PET-OMat, quasi-harmonic to first order, on a structure that the potential relaxed and DFT didn't, at 300 K; a mean over directions"], "in_general": "The potential, not DFT, relaxes the crystal, whose phonons are calculated with it pulled and pushed. Grüneisen's relation gives the expansion, at the volume of 0 K. A potential's phonons can change erratically with strain. Which axis expands most is often wrong. The potential gives the forces and stresses. Our own scripts relax the crystal and take its compliance and force constants by finite differences, phonopy interpolates those, and the scripts sum over the modes.", "caveats": ["This first-order formula was chosen here over the full quasi-harmonic one because it matched measured expansions better, and this crystal may have been among those compared."]}, "caution": "Some of these results are doubtful; see the notes after them.", "values": {"mean_linear_thermal_expansion_at_300_K_by_a_learned_potential_in_10⁻⁶/K": 20.8, "mean_linear_thermal_expansion_from_300_to_1000_K_by_a_learned_potential_in_10⁻⁶/K": null, "mean_Grüneisen_parameter_at_300_K_by_a_learned_potential": 2.55, "thermal_pressure_coefficient_at_300_K_by_a_learned_potential_in_MPa/K": 5.02, "Reuss_bulk_modulus_at_300_K_by_a_learned_potential_in_GPa": null, "heat_capacity_at_constant_pressure_at_300_K_by_a_learned_potential_in_J/(K·mol_of_atoms)": 23.4, "thermal_expansion_along_a_at_300_K_by_a_learned_potential_in_10⁻⁶/K": -5.5, "thermal_expansion_along_b_at_300_K_by_a_learned_potential_in_10⁻⁶/K": -5.5, "thermal_expansion_along_c_at_300_K_by_a_learned_potential_in_10⁻⁶/K": 73.4}, "structure": {"cell": {"a": 4.036, "c": 13.07}, "sites": [["Ba", "2a", 0, 0, 0], ["Mn", "4d", 0, 0.5, 0.25], ["P", "4e", 0, 0, 0.3544]], "relaxed_in": "r²SCAN", "starting_structure": "a measured one from the Crystallography Open Database"}, "notes_on_the_results": {"notes": ["Thermal expansion, quasi-harmonic to first order, in the learned potential PET-OMat, which learned PBE. The potential itself relaxed the crystal, to 18.62 Å³ per atom (13% less than in r²SCAN, with a 6% shorter), and every value here is for that structure, which DFT didn't relax. The phonons are on a dense mesh, with the crystal pulled and pushed a little. The axes are those of its cell in I4/mmm, with a = 3.79 and c = 12.99 Å. The values along them are very unsure: the length of our pulls alone can part two equivalent directions by 10 × 10⁻⁶/K, as it did when hcp Zr was treated as orthorhombic. It leaves out electrons, spins, defects, melting and other changes of phase, and any anharmonicity beyond the modes' shift with strain. PET-OMat takes no spins as input, and learned mostly from parallel ones.", "Structure as PET-OMat, and not DFT, relaxed it: {\"group\": \"I4/mmm\", \"cell\": {\"a\": 3.785, \"c\": 12.994}, \"sites\": [[\"Ba\", \"2a\", 0, 0, 0], [\"Mn\", \"4d\", 0, 0.5, 0.25], [\"P\", \"4e\", 0, 0, 0.3474]]} Neighbours: Ba has 8 P at 3.33 Å [BaP₈ cube]. Mn has 4 P at 2.28 Å and 4 Mn at 2.68 Å [MnP₄ tetrahedron]. P has 4 Mn at 2.28 Å and 4 Ba at 3.33 Å. The shortest Ba–Mn distance is 3.76 Å and Ba–Ba 3.78 Å.", "At 300 K the mean linear coefficient is 20.8 × 10⁻⁶/K: −5.5 across c and 73.4 along c. The mean coefficient is 14.2 at 100 K and 19.2 at 200 K. By 400 K its length along an axis has changed by over 1.7%, beyond which this first-order theory isn't trusted. At face value, and if the crystal stays solid, it gives an average of 21.8 from 300 to 1000 K, which isn't counted as a result. The modes and the stiffness are kept as at 0 K, so a real crystal's coefficient usually rises further when hot.", "At 300 K the coefficient is the mean Grüneisen parameter, 2.55, times the heat capacity, 1.97 J/(K cm³), over three times the bulk modulus, 80.5 GPa by Reuss's bound, all at the volume that zero-point motion gives at 0 K. The first two multiply to the thermal pressure coefficient, by which the pressure rises at fixed volume: 5.02 MPa/K.", "The lowest third of the modes, at 101 cm⁻¹ on average and with 59% of their kinetic energy on Ba, have a Grüneisen parameter of 4.04, and add 12.1 × 10⁻⁶/K to the mean coefficient. For the middle third (215 cm⁻¹, 58% on Mn) those are 2.09 and 5.8, and for the highest (354 cm⁻¹, 65% on P) 1.21 and 2.9.", "If the cell were held, the thermal pressure would grow by 3.99 across c and 5.24 along c, in MPa/K. The compliances that turn that into strain, at the volume of 0 K, are S₁₁ + S₁₂ = 8.97, S₁₃ = −7.88 and S₃₃ = 26.0 per TPa.", "Zero-point motion changes the static crystal's volume by +0.84%, and warming to 300 K by a further +1.34%. The bulk modulus, 77.7 GPa in the static crystal, changes far more steeply with that than a crystal's usually does. So it isn't given when warm, and the coefficients, which are divided by it, are less sure. The heat capacity at 300 K is 22.3 J/(K·mol of atoms) at constant volume, and 23.4 at constant pressure."], "on_the_method": {"caveats": ["The phonons are on a dense mesh, with the crystal pulled and pushed a little. The axes are those of its cell in I4/mmm, with a = 3.79 and c = 12.99 Å. The values along them are very unsure: the length of our pulls alone can part two equivalent directions by 10 × 10⁻⁶/K, as it did when hcp Zr was treated as orthorhombic. It leaves out electrons, spins, defects, melting and other changes of phase, and any anharmonicity beyond the modes' shift with strain."]}}, "run_times": {"this_calculation": ["The learned potential PET-OMat, relaxation (5 atoms): 9 s on 4 vCPUs (AMD EPYC).", "The learned potential PET-OMat, relaxation, and quasi-harmonic phonons in supercells (5-atom unit cell): 54 s on 4 vCPUs (AMD EPYC).", "Together these used 4.2 vCPU-minutes."]}}